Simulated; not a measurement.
{"formula": "CaV5O7", "space_group": "P2_1/c", "property": "electric field gradients and quadrupole couplings", "method": {"name": "r²SCAN+U (U = 1 eV on V)", "program": "dft", "known_error": "In our tests on 74 crystals, none a known magnet or with a U, 83 quadrupole couplings lay typically 10% from the measured ones, but small ones can be far off, and in four salts with nearly degenerate d orbitals Fe's Mössbauer splittings were mostly 1.6 to 3 times too large."}, "notes": ["The gradients are for atoms at rest. Vzz is the tensor's principal value of largest size. A coupling is the size of eQVzz/h, for the isotope's tabulated quadrupole moment Q (Stone, IAEA, INDC(NDS)-0833, 2021). A site's number counts its element's sites in the structure's order.", "The remaining notes are on the crystal's structure and ground state.", "In our tests on oxides, the gap in r²SCAN with a U missed measured ones by 0.5 eV on average, and was about as often too wide as too narrow.", "r²SCAN+U can choose the wrong magnetic order, or give one to a crystal that really has none.", "With a U, an order of the d orbitals can distort a crystal far more than it really does."], "caution": "Some of these results are doubtful; see the notes after them.", "structure": {"cell": {"a": 5.256, "b": 17.794, "c": 6.066, "beta": 107.5}, "sites": [["Ca", "4e", 0.0778, 0.2497, 0.14], ["V", "4e", 0.041, 0.0739, 0.3832], ["V", "4e", 0.047, 0.0735, 0.8862], ["V", "4e", 0.4179, 0.6484, 0.4828], ["V", "4e", 0.4233, 0.6526, 0.9841], ["V", "4e", 0.4991, 0.001, 0.7495], ["O", "4e", 0.1591, 0.6725, 0.1683], ["O", "4e", 0.16, 0.6711, 0.6745], ["O", "4e", 0.2337, 0.5373, 0.4342], ["O", "4e", 0.2338, 0.5378, 0.934], ["O", "4e", 0.32, 0.109, 0.7029], ["O", "4e", 0.3244, 0.1081, 0.2105], ["O", "4e", 0.4237, 0.2499, 0.9817]], "relaxed_in": "r²SCAN+U (U = 1 eV on V)", "starting_structure": "a calculated one from the Materials Project"}, "values": {"sites": {"Ca": {"Vzz_1e21_V_per_m2": 3.21, "asymmetry": 0.19, "isotope": "43Ca", "quadrupole_coupling_size_MHz": 3.17, "highest_NQR_line_MHz": 0.676}, "V1": {"Vzz_1e21_V_per_m2": 1.8, "asymmetry": 0.53, "Vzz_axis": "towards a neighbouring O", "isotope": "51V", "quadrupole_coupling_size_MHz": 2.27, "highest_NQR_line_MHz": 0.472}, "V2": {"Vzz_1e21_V_per_m2": -2.47, "asymmetry": 0.43, "Vzz_axis": "towards a neighbouring O", "isotope": "51V", "quadrupole_coupling_size_MHz": 3.11, "highest_NQR_line_MHz": 0.654}, "V3": {"Vzz_1e21_V_per_m2": -5.74, "asymmetry": 0.08, "Vzz_axis": "towards a neighbouring O", "isotope": "51V", "quadrupole_coupling_size_MHz": 7.22, "highest_NQR_line_MHz": 1.55}, "V4": {"Vzz_1e21_V_per_m2": -7.42, "asymmetry": 0.2, "Vzz_axis": "at 86° to its shortest bond (to O)", "isotope": "51V", "quadrupole_coupling_size_MHz": 9.33, "highest_NQR_line_MHz": 1.99}, "V5": {"Vzz_1e21_V_per_m2": 0.65, "asymmetry": 0.43, "Vzz_axis": "towards a neighbouring O", "isotope": "51V", "quadrupole_coupling_size_MHz": 0.814, "highest_NQR_line_MHz": 0.171}, "O1": {"Vzz_1e21_V_per_m2": -2.27, "asymmetry": 0.42, "isotope": "17O", "quadrupole_coupling_size_MHz": 1.4, "highest_NQR_line_MHz": 0.408}, "O2": {"Vzz_1e21_V_per_m2": -2.01, "asymmetry": 0.86, "isotope": "17O", "quadrupole_coupling_size_MHz": 1.24, "highest_NQR_line_MHz": 0.336}, "O3": {"Vzz_1e21_V_per_m2": 0.36, "asymmetry": 1.0, "isotope": "17O", "quadrupole_coupling_size_MHz": 0.225, "highest_NQR_line_MHz": 0.06}, "O4": {"Vzz_1e21_V_per_m2": 0.48, "asymmetry": 0.9, "isotope": "17O", "quadrupole_coupling_size_MHz": 0.296, "highest_NQR_line_MHz": 0.08}, "O5": {"Vzz_1e21_V_per_m2": -1.16, "asymmetry": 0.49, "isotope": "17O", "quadrupole_coupling_size_MHz": 0.719, "highest_NQR_line_MHz": 0.207}, "O6": {"Vzz_1e21_V_per_m2": -1.09, "asymmetry": 0.85, "isotope": "17O", "quadrupole_coupling_size_MHz": 0.677, "highest_NQR_line_MHz": 0.184}, "O7": {"Vzz_1e21_V_per_m2": -3.56, "asymmetry": 0.85, "isotope": "17O", "quadrupole_coupling_size_MHz": 2.2, "highest_NQR_line_MHz": 0.597}}}, "ground_state": {"method": "r²SCAN+U", "program": "dft", "energy_above_hull_meV_per_atom": 17, "magnetic_order": "antiferromagnetic"}, "notes_on_the_results": {"notes": ["By Löwdin's projections, V2's d orbitals hold 3.61 electrons, and dxy + dx²−y² − (dxz + dyz)/2 − dz² is 0.00, with z along the axis of Vzz; V3's d orbitals hold 3.41 electrons, and dxy + dx²−y² − (dxz + dyz)/2 − dz² is −0.49, with z along the axis of Vzz; V4's d orbitals hold 3.34 electrons, and dxy + dx²−y² − (dxz + dyz)/2 − dz² is −0.61, with z along the axis of Vzz. These counts move charge from anions to cations, so they compare only between sites with like neighbours, and to about 0.03 electron. A positive imbalance makes Vzz more positive, but uneven p orbitals, which aren't counted, often outweigh it.", "The gradients are those of the magnetic state, whose order, uneven filling of the orbitals or slight distortion can give a site a gradient or an asymmetry that the structure's symmetry forbids. Where it makes a site's atoms differ, the largest is given. Vzz runs from −0.36 to +0.36 at O3. An NQR line leaves out the hyperfine field of that order, which would split it.", "Where the asymmetry is near 1, Vzz's sign and axis say little.", "The remaining notes are on the crystal's structure and ground state.", "The crystal's structure is within 0.1 Å of space group P2_1/m.", "The crystal's relaxation began in space group Cm with 26 atoms in the primitive cell, and didn't keep that symmetry.", "The electrons with a U may settle in several states, and this is the lowest that a search found in this cell."]}, "run_times": {"this_property": ["r²SCAN+U single point with electric field gradients (52 atoms, 192 k-points, spin-polarised): 13 min on 32 vCPUs (AMD EPYC).", "r²SCAN+U single point (52 atoms, 192 k-points, spin-polarised): 17 min on 32 vCPUs (AMD EPYC).", "Together these used 16 vCPU-hours."]}}